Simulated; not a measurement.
{"material": "amorphous SiO₂/largely crystalline HfO₂ with an oxide layer of 75% Ac and 25% Ce", "family": "dipole layers between amorphous silica and largely crystalline hafnia", "design": {"dopant": "Ac", "codopant": "Ce", "share": 25}, "added_cations_1e14_per_cm2": {"Ac": 5.44, "Ce": 1.81}, "method": "Learned potentials made this structure. NEP89 quenched the two films, and PET-MAD relaxed them, and then, with every mass set to 25 u, melted the middle of the stack at 5000 K, held it at 3200 K for 4.5 ps, cooled it to 1400 K in 9 ps and then to 100 K, and relaxed it. r²SCAN at 500 eV (PAW, Γ point, dipole correction) then relaxed it for up to 12 steps, towards 0.12 eV/Å. Atoms tagged 0 stayed where the potentials put them, and those tagged 2 moved as one body. The undoped stacks' and crystalline oxides' values were calculated beforehand in the DFT code, with the same PAW files. A threshold shift is the vacuum step of a blank, which is the same stack with a layer of HfO₂, less this stack's.", "check_against_measurements": "This method missed its check: for six elements, differences between mean shifts were 0.32 V off, where 0.25 was allowed and predicting no change gives 0.44. That supports a large change's direction, and not its size. The other quantities are unchecked. No measured shift was compared for Ac. No measured shift was compared for Ce.", "limits": "There is no silicon channel, gate metal or fixed charge, and the layer was put at the interface by hand. The potentials have no explicit long-range electrostatics. PET-MAD's energies favour large dipoles more than r²SCAN's do, so it probably exaggerates differences between layers. The slab's free faces can set its gap. The melt's height is fixed by an assumed volume for each oxide, which the added thickness mostly repeats.", "note": "This is one small glass. Its step scatters from glass to glass by 0.6 to 1.2 V, depending on the layer, so only the mean of many is a prediction. A state's shares are as the DFT code divides it among the atoms, and another division would give other shares.", "zero_of_the_shifts": "The blank only adds HfO₂ to HfO₂, which should shift nothing, yet its vacuum step lies 0.26 ± 0.05 V from that of the stack with no layer, for an unknown cause. So the zero of these shifts is unsure by about that much, and those from the blank were mostly more negative than the measured ones.", "threshold_shift_of_all_cells_V": {"mean": -0.518, "standard_error": 0.067, "cells": 126, "mean_from_the_stack_with_no_layer": -0.249}, "r2SCAN": {"vacuum_step_hafnia_less_silica_eV": -1.785, "slab_gap_eV": 1.247, "highest_filled_state_shares": {"O": 0.96, "Si": 0.03, "Hf": 0.0, "Ce": 0.0, "Ac": 0.02}, "lowest_empty_state_shares": {"O": 0.03, "Si": 0.0, "Hf": 0.0, "Ce": 0.96, "Ac": 0.0}, "threshold_shift_V": -0.006, "largest_force_left_eV_per_angstrom": 0.572, "dopants": {"Ac": {"effective_coordination_number": 6.13, "oxygen_bond_angstrom": 2.558, "share_of_its_oxygens_on_Si": 0.47, "share_of_its_oxygens_on_Hf": 0.5}, "Ce": {"effective_coordination_number": 4.17, "oxygen_bond_angstrom": 2.206, "share_of_its_oxygens_on_Si": 0.2, "share_of_its_oxygens_on_Hf": 0.8}}, "Si_O_Si_bridges": 44, "oxygens_on_one_Si": 9, "O_O_bonds": 0}, "structure_from_the_learned_potentials": {"cell_angstrom": [10.5, 10.5, 30.0], "elements": "O O Si O Si O Si O O O O Si O Si O O Si O O O O O O Si O O O O Si O O O Si Si Si O O Si O O Si O Si O O Si Si O O Si O Si Si O Si Si O O O O O O O O O O O Si O O Si Si Hf O O Hf O Hf Hf O O O O O O Hf O Hf O O O O O Hf Hf O Hf Hf O O Hf Hf O O Hf Hf Hf O O Hf O Hf O O O O O O Hf Hf O O O Hf O Hf O O O O O O O O O O O O Hf O O O Hf Hf Ce Ac O Ac Ce O O Ac Ac O O O Ac O O O O O O Ac O", "tags": "111000110001001010101111110011110111101001001100010100001011100110110101222222112212222211212222122111211211212111222212121211211121111121121121111111111111111111111", "positions_angstrom": [[7.27, 2.972, 10.508], [2.988, 5.631, 10.136], [0.499, 8.036, 12.904], [10.055, 2.446, 9.137], [4.059, 4.326, 6.187], [10.076, 6.903, 7.978], [2.186, 6.744, 10.986], [0.634, 5.047, 17.985], [9.13, 8.247, 6.1], [6.52, 6.773, 7.941], [8.006, 0.011, 6.032], [4.298, 8.901, 10.711], [5.602, 4.932, 6.121], [1.937, 6.441, 5.879], [1.278, 7.498, 9.896], [5.473, 0.71, 6.769], [8.196, 7.723, 13.84], [7.048, 4.171, 8.173], [7.466, 8.168, 15.19], [9.766, 10.467, 7.885], [8.865, 0.127, 10.329], [5.545, 8.095, 10.082], [3.488, 9.654, 9.563], [3.035, 0.706, 9.54], [4.857, 3.864, 9.757], [9.83, 7.69, 14.007], [3.003, 5.303, 5.341], [2.064, 6.485, 7.504], [8.778, 9.115, 11.062], [7.763, 6.122, 13.646], [2.078, 3.364, 9.555], [7.885, 8.644, 12.464], [3.913, 1.186, 6.613], [7.19, 4.725, 14.333], [6.495, 4.164, 9.701], [6.17, 1.445, 12.271], [1.816, 9.877, 16.663], [9.46, 9.825, 6.395], [6.749, 5.545, 10.418], [7.665, 1.368, 8.226], [1.809, 9.397, 6.136], [8.134, 8.095, 9.94], [6.841, 5.403, 7.118], [6.835, 9.361, 8.145], [8.706, 2.064, 12.621], [0.9, 2.398, 10.104], [6.793, 7.977, 9.0], [0.389, 10.054, 5.611], [3.007, 0.001, 5.904], [4.626, 1.076, 12.028], [3.948, 2.685, 5.894], [3.372, 4.309, 9.26], [1.074, 7.456, 8.339], [0.328, 6.162, 5.574], [9.141, 1.09, 8.901], [9.542, 6.713, 6.452], [3.704, 1.482, 13.256], [3.537, 4.511, 7.667], [4.03, 1.469, 10.576], [4.674, 9.896, 11.944], [1.198, 6.653, 12.268], [3.166, 1.264, 8.059], [1.465, 8.93, 7.699], [0.575, 2.709, 11.641], [3.395, 7.764, 11.43], [2.218, 7.992, 5.374], [10.265, 8.802, 11.647], [7.298, 2.58, 12.069], [8.254, 5.712, 6.338], [1.504, 0.884, 10.009], [6.946, 0.243, 7.275], [10.226, 2.464, 13.064], [9.898, 9.031, 24.222], [2.894, 2.534, 22.653], [8.143, 4.938, 24.649], [8.146, 1.124, 23.134], [9.892, 2.536, 22.65], [4.645, 1.124, 23.137], [4.821, 5.679, 19.136], [6.576, 6.793, 19.41], [2.894, 7.781, 22.637], [1.146, 10.176, 24.654], [9.849, 0.846, 19.021], [8.149, 10.18, 24.655], [9.896, 5.254, 22.834], [6.396, 9.032, 24.226], [6.394, 0.008, 22.844], [1.147, 6.369, 23.117], [5.954, 3.977, 19.249], [8.162, 1.987, 17.259], [4.642, 10.179, 24.659], [1.088, 6.544, 20.991], [9.901, 7.782, 22.634], [2.896, 3.787, 24.235], [6.395, 3.79, 24.23], [8.143, 2.494, 24.606], [2.167, 3.616, 17.666], [9.894, 3.788, 24.232], [9.897, 0.008, 22.838], [5.085, 0.948, 16.281], [4.386, 6.508, 15.649], [7.952, 0.225, 18.668], [4.647, 2.492, 24.61], [2.474, 1.891, 18.689], [6.225, 8.356, 20.472], [1.146, 1.123, 23.132], [9.968, 2.199, 20.429], [3.921, 8.292, 16.506], [1.145, 7.733, 24.592], [9.898, 8.302, 20.588], [1.146, 4.932, 24.65], [10.216, 5.429, 19.841], [2.545, 5.766, 15.8], [3.088, 6.994, 18.797], [6.396, 5.255, 22.829], [8.148, 7.739, 24.588], [6.391, 2.534, 22.65], [2.897, 5.252, 22.836], [2.771, 7.867, 20.563], [8.146, 6.372, 23.115], [5.486, 6.019, 17.273], [4.647, 4.936, 24.651], [9.103, 3.732, 19.236], [2.895, 9.03, 24.224], [1.201, 1.312, 21.07], [6.253, 2.481, 20.451], [1.141, 2.489, 24.607], [4.584, 6.598, 20.999], [5.672, 5.049, 14.806], [8.749, 9.496, 17.326], [6.398, 7.785, 22.636], [1.245, 9.061, 20.187], [0.855, 3.775, 20.481], [8.629, 5.744, 17.089], [8.762, 6.463, 20.933], [0.494, 2.827, 16.7], [4.649, 7.738, 24.588], [8.039, 1.554, 20.901], [9.246, 3.813, 17.148], [2.895, 0.006, 22.841], [3.251, 4.278, 19.342], [4.495, 1.721, 20.959], [4.646, 6.371, 23.115], [2.636, 2.686, 20.559], [5.868, 2.723, 16.81], [1.357, 7.43, 17.104], [3.555, 4.901, 12.668], [3.981, 10.287, 18.157], [7.566, 7.506, 17.381], [10.022, 7.316, 18.861], [8.139, 9.31, 20.39], [5.37, 6.128, 12.213], [10.358, 0.511, 16.124], [10.497, 3.818, 13.864], [1.592, 8.853, 13.714], [4.367, 9.172, 20.36], [3.607, 9.693, 14.519], [6.886, 3.872, 12.959], [4.643, 7.609, 14.027], [6.134, 1.316, 18.834], [6.372, 9.229, 18.542], [3.675, 3.366, 16.441], [0.344, 1.24, 13.915], [2.424, 3.665, 14.043], [7.887, 3.818, 15.464]]}, "structure_after_r2SCAN": {"cell_angstrom": [10.5, 10.5, 30.0], "elements": "O O Si O Si O Si O O O O Si O Si O O Si O O O O O O Si O O O O Si O O O Si Si Si O O Si O O Si O Si O O Si Si O O Si O Si Si O Si Si O O O O O O O O O O O Si O O Si Si Hf O O Hf O Hf Hf O O O O O O Hf O Hf O O O O O Hf Hf O Hf Hf O O Hf Hf O O Hf Hf Hf O O Hf O Hf O O O O O O Hf Hf O O O Hf O Hf O O O O O O O O O O O O Hf O O O Hf Hf Ce Ac O Ac Ce O O Ac Ac O O O Ac O O O O O O Ac O", "tags": "111000110001001010101111110011110111101001001100010100001011100110110101222222112212222211212222122111211211212111222212121211211121111121121121111111111111111111111", "positions_angstrom": [[7.319, 3.002, 10.471], [3.199, 5.892, 9.95], [0.293, 8.18, 12.976], [10.055, 2.446, 9.137], [4.059, 4.326, 6.187], [10.076, 6.903, 7.978], [2.165, 6.645, 11.158], [0.471, 5.677, 17.808], [9.13, 8.247, 6.1], [6.52, 6.773, 7.941], [8.006, 0.011, 6.032], [4.239, 8.938, 10.696], [5.602, 4.932, 6.121], [1.937, 6.441, 5.879], [1.249, 7.336, 9.916], [5.473, 0.71, 6.769], [7.918, 7.987, 13.724], [7.048, 4.171, 8.173], [7.218, 8.506, 15.073], [9.766, 10.467, 7.885], [8.814, 0.226, 10.313], [5.507, 8.113, 10.084], [3.466, 9.703, 9.538], [3.062, 0.761, 9.542], [4.901, 4.009, 9.85], [9.516, 7.789, 13.949], [3.003, 5.303, 5.341], [2.064, 6.485, 7.504], [8.71, 9.242, 11.044], [7.353, 6.441, 13.475], [2.096, 3.532, 9.601], [7.71, 8.918, 12.372], [3.913, 1.186, 6.613], [6.993, 4.994, 14.127], [6.562, 4.231, 9.706], [6.176, 1.546, 12.274], [1.908, 10.452, 16.587], [9.46, 9.825, 6.395], [6.89, 5.618, 10.391], [7.665, 1.368, 8.226], [1.809, 9.397, 6.136], [8.135, 8.164, 9.938], [6.841, 5.403, 7.118], [6.835, 9.361, 8.145], [8.69, 2.087, 12.648], [0.917, 2.515, 10.075], [6.793, 7.977, 9.0], [0.389, 10.054, 5.611], [3.007, 0.001, 5.904], [4.648, 1.185, 11.934], [3.948, 2.685, 5.894], [3.413, 4.46, 9.264], [1.074, 7.456, 8.339], [0.328, 6.162, 5.574], [9.141, 1.09, 8.901], [9.542, 6.713, 6.452], [3.672, 1.694, 13.09], [3.537, 4.511, 7.667], [4.149, 1.557, 10.449], [4.64, 10.01, 11.88], [0.979, 6.893, 12.314], [3.166, 1.264, 8.059], [1.465, 8.93, 7.699], [0.521, 2.873, 11.584], [3.283, 7.899, 11.464], [2.218, 7.992, 5.374], [10.172, 9.051, 11.73], [7.322, 2.646, 12.033], [8.254, 5.712, 6.338], [1.567, 1.016, 10.077], [6.946, 0.243, 7.275], [10.174, 2.664, 12.994], [9.702, 9.806, 24.037], [2.698, 3.308, 22.469], [7.947, 5.712, 24.464], [7.95, 1.898, 22.949], [9.696, 3.31, 22.466], [4.449, 1.898, 22.952], [4.63, 6.397, 18.982], [6.331, 7.612, 19.104], [2.698, 8.556, 22.452], [0.95, 10.95, 24.469], [9.666, 1.487, 18.879], [7.953, 10.954, 24.47], [9.7, 6.029, 22.65], [6.2, 9.807, 24.041], [6.198, 0.783, 22.66], [0.951, 7.144, 22.932], [5.806, 4.921, 19.643], [8.07, 2.568, 17.061], [4.446, 10.954, 24.475], [0.872, 7.293, 20.809], [9.705, 8.556, 22.45], [2.7, 4.562, 24.05], [6.199, 4.565, 24.045], [7.947, 3.268, 24.421], [2.075, 4.322, 17.368], [9.698, 4.562, 24.048], [9.701, 0.783, 22.654], [5.203, 1.223, 15.983], [4.263, 6.655, 15.459], [7.729, 0.929, 18.46], [4.451, 3.266, 24.426], [2.208, 2.599, 18.547], [5.999, 9.112, 20.278], [0.95, 1.897, 22.948], [9.789, 2.9, 20.245], [3.585, 8.366, 16.16], [0.949, 8.508, 24.408], [9.72, 9.013, 20.368], [0.95, 5.706, 24.466], [10.038, 6.136, 19.633], [2.453, 5.791, 15.809], [2.896, 7.702, 18.638], [6.2, 6.03, 22.644], [7.952, 8.514, 24.403], [6.195, 3.309, 22.465], [2.701, 6.026, 22.652], [2.563, 8.601, 20.367], [7.95, 7.147, 22.93], [5.371, 6.33, 17.084], [4.451, 5.711, 24.466], [8.942, 4.401, 19.037], [2.699, 9.805, 24.04], [1.016, 2.066, 20.902], [6.058, 3.176, 20.32], [0.945, 3.263, 24.422], [4.425, 7.38, 20.825], [5.394, 4.996, 14.536], [8.524, 10.155, 17.141], [6.202, 8.559, 22.451], [1.049, 9.809, 20.035], [0.665, 4.53, 20.351], [8.52, 6.377, 16.918], [8.568, 7.187, 20.717], [0.394, 3.492, 16.485], [4.453, 8.513, 24.403], [7.868, 2.265, 20.743], [9.142, 4.443, 16.975], [2.699, 0.781, 22.656], [3.101, 4.962, 19.054], [4.281, 2.411, 20.77], [4.45, 7.145, 22.931], [2.438, 3.441, 20.348], [5.78, 3.074, 16.351], [1.229, 7.934, 16.748], [2.831, 5.37, 12.237], [3.739, 11.136, 18.051], [7.467, 8.154, 17.239], [9.861, 8.021, 18.633], [7.946, 10.001, 20.19], [5.144, 6.107, 11.907], [10.388, 1.1, 16.243], [10.31, 4.095, 13.692], [1.288, 8.89, 14.043], [4.149, 9.928, 20.201], [3.482, 9.841, 14.307], [6.925, 4.005, 12.831], [4.625, 7.641, 13.811], [5.966, 2.196, 18.555], [6.142, 10.039, 18.4], [3.612, 3.455, 16.316], [0.519, 1.635, 13.931], [2.213, 3.841, 13.881], [7.771, 4.362, 15.357]]}, "run_times": ["melt and quench of 2 cells with the learned potential PET-MAD, 64 runs (165 atoms): 2,107 to 7,137 s each on 4 vCPUs (AMD EPYC, Intel Xeon).", "r²SCAN relaxation, 128 runs (165 atoms): 450 to 18,720 s each on 16 vCPUs (AMD EPYC, Intel Xeon).", "HSE06 single point, 4 runs (165 atoms): 809 to 3,202 s each on 16 vCPUs (AMD EPYC, Intel Xeon)."]}